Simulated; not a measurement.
{"formula": "Mg3Cu4Al2", "space_group": "C2/m", "property": "optical response and colour of a metal", "method": {"name": "r²SCAN", "program": "dft", "known_error": "In our tests on 21 metals, its reflectance near 633 nm missed the measured one by 4 percentage points in the median, but by 19 to 28 in copper, TiN and AuAl₂, and in an earlier test by 38 in VN."}, "notes": ["The spectrum is that of independent particles, without local fields or spin–orbit coupling. The free electrons' damping isn't calculated, but taken as 0.1 eV. The transitions between bands are smeared by 0.1 eV, and their lifetimes, which would smooth peaks and dips, are left out.", "A reflectance is a flat surface's at normal incidence, and the colour is that of its mirror reflection in daylight. They and ε are means over polarisations. The film is free-standing and has that mean ε, and the sunlight is AM1.5G. The sphere is far smaller than the wavelength, and a value for a range is a mean over photon energy. The dip is the lowest clear local minimum from 390 to 750 nm, and its place is only rough.", "r²SCAN puts the filled d bands of Cu too high, so any transitions from them begin too low, in a true metal by some tenths of an eV.", "The lowest plasmon is taken as the first energy at which ε₁ rises through zero with an ε₂ under 2, or under 5 if that zero is sharp. The strongest peak of energy loss can lie far higher. Over 8 eV ε₁ often grazes zero, so the plasmon can be many eV wide, and another zero could have counted. Its energy hasn't been tested against measurement."], "caution": "The crystal's structure or ground state is in some doubt; see the notes after the results.", "values": {"unscreened_plasma_energy_of_free_electrons_eV": 6.03, "least_unscreened_plasma_energy_over_polarisations_eV": 4.83, "polarisation_of_plasmon_and_onset": "in the direction in which the crystal conducts best", "lowest_plasmon_eV": 13.46, "interband_onset_eV": null, "reflectance_percent": {"450 nm": 55, "550 nm": 68, "633 nm": 79, "650 nm": 80}, "permittivity_at_633_nm": {"ε1": -17, "ε2": 11}, "dip_in_reflectance": {"wavelength_nm": 460, "reflectance_percent": 55}, "interband_ε2": {"0.5 eV": 67, "0.75 eV": 59, "1 eV": 53, "1.25 eV": 43, "1.5 eV": 25, "2 eV": 9.6, "3 eV": 12, "5 eV": 4.1}, "plasmonic_quality_−ε1/ε2_at_633_nm": 1.6, "colour_CIELAB": {"L*": 86, "a*": 6, "b*": 11, "C*": 13}, "sunlight_absorbed_by_an_opaque_piece_percent": 26, "daylight_through_a_10_nm_film_percent": 35, "width_of_hyperbolic_range_eV": 0.0, "absorption_of_a_small_sphere_in_water_um2_per_um3": {"400 to 700 nm": 19, "700 to 1350 nm": 2.4}, "mean_interband_ε2_from_800_to_2500_nm": 50}, "structure": {"cell": {"a": 9.074, "b": 4.14, "c": 7.782, "beta": 96.92}, "sites": [["Mg", "2a", 0, 0, 0], ["Mg", "4i", 0.3804, 0, 0.6093], ["Cu", "4i", 0.0883, 0, 0.6309], ["Cu", "4i", 0.2702, 0, 0.9134], ["Al", "4i", 0.3091, 0, 0.2291]], "relaxed_in": "r²SCAN", "starting_structure": "a calculated one from the Alexandria database"}, "ground_state": {"method": "r²SCAN", "program": "dft", "energy_above_hull_meV_per_atom": 103, "magnetic_order": "none"}, "notes_on_the_results": {"notes": ["The free electrons' plasma energy is 6.03 eV (7.0 along b, 6.1 nearly perpendicular to the ab plane and 4.8 at 4° from a). The plasmon is given for light polarised in the direction in which the crystal conducts best. That polarisation's ε₁ first rises through zero at 2.73 eV, but with an ε₂ of 12 that is too damped to count as a plasmon. The lowest zero that is sharp, or has little loss, is the plasmon at 13.46 eV.", "Up to 8 eV, the mean ε₂ of the transitions between bands has a local peak of 13 at 3.0 eV. For light polarised in the direction in which the crystal conducts best, the ε₂ of the transitions between bands is already over 1 at 0.3 eV, the lowest energy that is looked at, so no onset is given. A clear window, in which it stays under 1 just above the plasmon, is looked for only where the plasmon lies under 5 eV.", "At 633 nm, depending on the polarisation, the reflectance runs from 74 to 83%, a contrast of 9 points.", "The absorption of a small sphere of it in water has no strong, clear peak between 0.5 and 5 eV, but rises to 124 μm² per μm³ by 5 eV. The sphere's plasmon needs ε₁ near −3.5 and a small ε₂.", "From 0.81 eV to 1.04 eV, ε₁ is negative for one polarisation and positive for another, and that is the widest of several such stretches. But to count as hyperbolic it has to be larger in size than ε₂ in both, and no such range is 0.05 eV wide. Within that stretch it comes nearest at 0.92 eV, where ε is −53 + 55i nearly perpendicular to the ab plane and 7.3 + 60i at 4° from a.", "The remaining notes are on the crystal's structure and ground state.", "The crystal lies 103 meV per atom above another structure of this formula, one from the Materials Project in space group C2/m too but with its atoms arranged differently."]}, "run_times": {"this_property": ["r²SCAN single point with independent-particle optics (9 atoms, 450 k-points, 225-point k-mesh for the optics, 101 bands, k·p interpolation between the k-points): 3.1 min on 4 vCPUs (Intel Xeon)."]}}